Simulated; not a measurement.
{"formula": "BaHfSi3O9", "space_group": "P-6c2", "property": "Raman spectrum", "method": {"name": "harmonic modes at Γ, from force constants, Born charges and Raman tensors by perturbation theory in r²SCAN, with Placzek's formula for a powder's areas at 532 nm and 300 K, off resonance", "program": "The DFT code, with our own scripts for the modes, their symmetries and their areas", "known_error": "In our tests on 40 insulators, half of 110 measured Raman lines were met within 1.4%, and nine in ten within 7%; the line of largest area was the one that is measured strongest in 8 of 10 crystals (whose spectra we took from memory), and no efficiency was set against a measured one."}, "notes": ["Strongest means of largest area. Widths aren't calculated, and a narrow line may stand taller.", "Only a few kinds of bond are examined in naming a mode's motion, so it may also stretch others.", "Polar modes are given at their transverse frequencies, with only the Raman area that is scattered within about 15 cm⁻¹ of those. Their longitudinal and oblique waves scatter at other frequencies, and are left out of the lines, the total and the shares.", "Stability away from Γ wasn't calculated.", "The values leave out spin–orbit coupling.", "The remaining notes are on the crystal's structure and ground state.", "The gap in r²SCAN is typically 20 to 30% too narrow, by our tests."], "caution": "Some of these results are doubtful; see the notes after them.", "structure": {"cell": {"a": 6.772, "c": 10.021}, "sites": [["Ba", "2a", 0, 0, 0], ["Hf", "2c", "1/3", "2/3", 0], ["Si", "6k", 0.4443, 0.0529, 0.25], ["O", "6k", 0.4202, 0.2827, 0.25], ["O", "12l", 0.0869, 0.4081, 0.1165]], "relaxed_in": "r²SCAN", "starting_structure": "a calculated one from the Materials Project"}, "values": {"lines_allowed_by_symmetry": 34, "strongest_line_cm-1": 572, "strongest_line_percent_of_area": 13, "strongest_line_efficiency_1e-9_per_cm_per_sr": 14, "total_efficiency_1e-9_per_cm_per_sr": 110, "lines": [{"frequency_cm-1": 72, "symmetry": "E″", "area_percent_of_strongest": 8, "kinetic_energy_and_motion": "Ba 79%, Hf 15%"}, {"frequency_cm-1": 108, "symmetry": "E′", "area_percent_of_strongest": 17, "kinetic_energy_and_motion": "Ba 74%"}, {"frequency_cm-1": 118, "symmetry": "E″", "area_percent_of_strongest": 6, "kinetic_energy_and_motion": "Hf 47%, O 36%"}, {"frequency_cm-1": 135, "symmetry": "E″", "area_percent_of_strongest": 9, "kinetic_energy_and_motion": "O 87%"}, {"frequency_cm-1": 159, "symmetry": "E′", "area_percent_of_strongest": 31, "kinetic_energy_and_motion": "O 61%, Si 38%; shifts Si₃O₉ groups"}, {"frequency_cm-1": 161, "symmetry": "E″", "area_percent_of_strongest": 61, "kinetic_energy_and_motion": "O 58%, Hf 23%, Si 18%"}, {"frequency_cm-1": 200, "symmetry": "E″", "area_percent_of_strongest": 26, "kinetic_energy_and_motion": "O 92%; bends Si₃O₉ groups"}, {"frequency_cm-1": 201, "symmetry": "E′", "area_percent_of_strongest": 2, "kinetic_energy_and_motion": "Hf 48%, O 33%, Si 19%"}, {"frequency_cm-1": 217, "symmetry": "E″", "area_percent_of_strongest": 6, "kinetic_energy_and_motion": "O 91%; bends Si₃O₉ groups"}, {"frequency_cm-1": 257, "symmetry": "A1′", "area_percent_of_strongest": 74, "kinetic_energy_and_motion": "O 57%, Si 43%; turns Si₃O₉ groups"}, {"frequency_cm-1": 288, "symmetry": "E′", "area_percent_of_strongest": "<1", "kinetic_energy_and_motion": "O 81%, Si 18%; bends Si₃O₉ groups"}, {"frequency_cm-1": 308, "symmetry": "E′", "area_percent_of_strongest": 2, "kinetic_energy_and_motion": "O 77%, Si 18%; bends Si₃O₉ groups"}, {"frequency_cm-1": 339, "symmetry": "A1′", "area_percent_of_strongest": 6, "kinetic_energy_and_motion": "O 77%, Si 23%; bends Si₃O₉ groups"}, {"frequency_cm-1": 359, "symmetry": "E″", "area_percent_of_strongest": 34, "kinetic_energy_and_motion": "O 87%; bends Si₃O₉ groups"}, {"frequency_cm-1": 373, "symmetry": "E′", "area_percent_of_strongest": 28, "kinetic_energy_and_motion": "O 90%; bends Si₃O₉ groups"}, {"frequency_cm-1": 383, "symmetry": "E″", "area_percent_of_strongest": 49, "kinetic_energy_and_motion": "O 94%; bends Si₃O₉ groups"}, {"frequency_cm-1": 390, "symmetry": "E′", "area_percent_of_strongest": 3, "kinetic_energy_and_motion": "O 91%; bends Si₃O₉ groups"}, {"frequency_cm-1": 444, "symmetry": "E′", "area_percent_of_strongest": 12, "kinetic_energy_and_motion": "O 67%, Si 31%; bends Si₃O₉ groups"}, {"frequency_cm-1": 451, "symmetry": "E′", "area_percent_of_strongest": 41, "kinetic_energy_and_motion": "O 67%, Si 30%; bends Si₃O₉ groups"}, {"frequency_cm-1": 502, "symmetry": "E″", "area_percent_of_strongest": 1, "kinetic_energy_and_motion": "O 62%, Si 34%; bends Si₃O₉ groups"}, {"frequency_cm-1": 513, "symmetry": "E″", "area_percent_of_strongest": 36, "kinetic_energy_and_motion": "O 67%, Si 32%; bends Si₃O₉ groups"}, {"frequency_cm-1": 526, "symmetry": "A1′", "area_percent_of_strongest": 36, "kinetic_energy_and_motion": "O 81%, Si 19%; bends Si₃O₉ groups"}, {"frequency_cm-1": 572, "symmetry": "A1′", "area_percent_of_strongest": 100, "kinetic_energy_and_motion": "O 92%; bends Si₃O₉ groups"}, {"frequency_cm-1": 637, "symmetry": "A1′", "area_percent_of_strongest": 42, "kinetic_energy_and_motion": "Si 58%, O 42%; stretches Si–O symmetrically"}, {"frequency_cm-1": 752, "symmetry": "E′", "area_percent_of_strongest": 1, "kinetic_energy_and_motion": "Si 58%, O 42%; stretches Si–O"}, {"frequency_cm-1": 752, "symmetry": "E′", "area_percent_of_strongest": 1, "kinetic_energy_and_motion": "Si 58%, O 41%; stretches Si–O"}, {"frequency_cm-1": 930, "symmetry": "E′", "area_percent_of_strongest": 2, "kinetic_energy_and_motion": "O 69%, Si 31%; stretches Si–O symmetrically"}, {"frequency_cm-1": 943, "symmetry": "E′", "area_percent_of_strongest": 22, "kinetic_energy_and_motion": "O 71%, Si 29%; stretches Si–O symmetrically"}, {"frequency_cm-1": 960, "symmetry": "E″", "area_percent_of_strongest": 9, "kinetic_energy_and_motion": "O 59%, Si 41%; stretches Si–O antisymmetrically"}, {"frequency_cm-1": 968, "symmetry": "E″", "area_percent_of_strongest": 91, "kinetic_energy_and_motion": "O 62%, Si 38%; stretches Si–O antisymmetrically"}, {"frequency_cm-1": 978, "symmetry": "A1′", "area_percent_of_strongest": 3, "kinetic_energy_and_motion": "O 78%, Si 22%; stretches Si–O antisymmetrically"}, {"frequency_cm-1": 1029, "symmetry": "E′", "area_percent_of_strongest": "<1", "kinetic_energy_and_motion": "O 85%; stretches Si–O"}, {"frequency_cm-1": 1031, "symmetry": "E′", "area_percent_of_strongest": "<1", "kinetic_energy_and_motion": "O 85%, Si 15%; stretches Si–O"}, {"frequency_cm-1": 1049, "symmetry": "A1′", "area_percent_of_strongest": 39, "kinetic_energy_and_motion": "O 73%, Si 27%; stretches Si–O symmetrically"}], "optical_modes_by_where_symmetry_allows_them": {"Raman": "7A1′ + 12E″", "infrared": "6A2″", "Raman and infrared": "15E′", "neither Raman nor infrared": "5A1″ + 9A2′"}, "mean_electronic_permittivity": 2.82}, "ground_state": {"method": "r²SCAN", "program": "dft", "energy_above_hull_meV_per_atom": 0, "magnetic_order": "none"}, "notes_on_the_results": {"notes": ["The line at 968 cm⁻¹ is 91% as strong as the strongest, so a small error could make them change places.", "In the vibration at 572 cm⁻¹, with the largest move of an atom taken as 0.1 Å, the first-order changes of length include +0.01 to +0.03 Å for Si–O (1.61 to 1.64 Å long, and changing most at 1.64), +0.02 Å for Hf–O (2.07 Å long) and −0.02 Å for Ba–O (2.78 Å long)."]}, "run_times": {"this_property": ["r²SCAN DFPT Γ-point phonons, permittivity and Born charges with their ground state (28 atoms, 48 k-points, further k-points of its own for the field's response): 93 s on 16 vCPUs (AMD EPYC).", "r²SCAN DFPT Raman tensors and χ⁽²⁾ with their ground state (28 atoms, 18 k-points, further k-points of its own for the field's response): 79 s on 16 vCPUs (AMD EPYC).", "Together these used 46 vCPU-minutes."]}}